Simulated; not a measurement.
{"property": "hyperfine couplings of a paramagnetic defect, as ESR and ENDOR would see them", "host": "4H-SiC", "formula": "SiC", "defect": "an interstitial Pt", "symbol": "Pt_i", "charge": -1, "spin_S": "1/2", "method": "Every coupling is calculated by DFT, and not measured, in the plane-wave PAW program VASP 6.6.1 (a patched build), with the tensors as in Szász, Hornos, Marsman and Gali (Phys. Rev. B 88, 075202). Each is under its method's name: the screened hybrid HSE06; DD-PBE0, an unscreened hybrid with a share of 1/ε∞ = 0.151 of exact exchange (with ε∞ from r²SCAN in our DFT code); the meta-GGA r²SCAN; or the GGA PBEsol. With less exact exchange a trapped carrier tends to spread further. The cell has 160 sites, on r²SCAN's lattice from our DFT code, with the Γ point alone, a cutoff of 400 eV and the PAW files C, Pt_pv and Si_GW. The starting structure and the spin came from an earlier search over sites, shapes and spins, in r²SCAN and HSE06 in our DFT code. HSE06 relaxed it at that spin, aiming at forces under 0.05 eV/Å. Each method was then made self-consistent at that one structure and spin, from HSE06's orbitals. To show the one k-point's error, which is probably smaller in the hybrids, PBEsol was also run on a 2×2×2 Monkhorst–Pack mesh. The contact term includes VASP's perturbative term for the core's polarisation at C and Pt, which VASP finds with a GGA's potential in every method. It leaves out the frozen core's polarisation at Si. The calculation is scalar-relativistic, with no spin–orbit coupling, and so has no g shift and no orbital term. It has no vibrations either. Nuclear spins, moments and abundances are from EasySpin's table, after Stone (IAEA INDC(NDS)-0658 and 0650).", "lab_check": "For transition-metal guests' own nuclei, the method missed its check against 28 measured couplings: HSE06's median error in a coupling's size was 39%, with 8 within 30%. DD-PBE0's was 39%, r²SCAN's 51% and PBEsol's 48%. Even the 16 d³ and d⁵ ions of V to Fe, which have little orbital moment, were all too small in size in HSE06, by 30 to 57%. The 5 d⁷ and d⁸ ions of Co, Ni and Cu, whose orbital term is left out, were all too large, by 15 to 216%. For nuclei other than transition-metal guests' own, the method passed its check against 73 measured couplings of 45 centres: HSE06's median error in a coupling's size was 7%, with 65 within 30%. DD-PBE0's was 7%, r²SCAN's 10% and PBEsol's 19%. HSE06's median error in 16 measured quadrupole couplings' sizes was 8%, and 58 of 71 centres had the point group of their source's model. Signs weren't checked, and many of the measured values were read from abstracts or from others' tables. Another 8 measured centres have no finished calculation.", "known_error": "In tests in HSE06 on a few centres, the largest coupling of the atom with the most spin changed by up to 7% in a cell twice as large (5 centres, in SiC, AlN, Si₃N₄ and HfO₂), by up to 3% with a higher cutoff and finer grids (9 centres), and by under 1% when relaxed further (10). In the first two of those tests, weaker couplings changed by up to 11% and 6%. All of those were at the Γ point. For five more centres in smaller cells of InGaZnO₄, In₂O₃ and ZnO, three of them at a mean-value point, the higher cutoff and finer grids changed none by over 4%. In narrower gaps the spin reaches further, and the errors are larger: for Se⁺ in Si, in PBEsol, 512 sites on a mesh changed the nearest Si's coupling by about 20%, and a weaker one by over a factor of two. Each PAW file was tested on a few small radicals or free ions, against all-electron X2C in PySCF in the same functional, with the coupling's operator by our own code. Each isotope below has VASP's error in a for the worst test with s-like spin, and for the worst with pure p or d spin, whose a comes from polarisation alone, where there was such a test. Those errors are percentages of the all-electron HSE06 value, and a positive one lies on the side away from zero. With p or d spin, much of r²SCAN's and PBEsol's difference from HSE06 in a is this error in the core's treatment, so b and the atoms' spins compare the functionals more fairly. The field gradients weren't tested in that way. Quadrupole couplings of B, Zn, Ga, Ge and In may be somewhat off. Searching 47 defects again, with three times the random moves, found a state that was over 0.1 eV lower at 5 of their 154 stable charges (3%), all in oxides.", "definitions": "Couplings are for H = S·A·I, with the state's whole spin S, and include the sign of the isotope's magnetic moment. The isotropic part a is the contact term. The axial part b is half of the dipolar principal value of largest size, so an axial tensor has a + 2b along its axis and a − b across it. At g = 2, 28.0 MHz splits a line by 1 mT. Vzz is the electric field gradient's principal value of largest size, and η is |Vxx − Vyy|/|Vzz|. In the methods other than HSE06, b and Vzz are from the principal values whose axes lie nearest to HSE06's. An atom's spin is the net spin, in electrons, of all the space that is nearer to it than to any other atom, so a vacancy's is shared among its neighbours. The parts by angular momentum are those within its PAW sphere, which misses much of a diffuse orbital and can take in some of a neighbour's. Places are in Å from the defect's middle. They and the axes are in the Cartesian frame of the primitive cell below. A small v is a vacancy.", "structure_in_HSE06": {"in_words": "One Pt lies between the sites, with 3 C at 2.01 to 2.30 Å and 5 Si at 2.13 to 2.60 Å. Of the host's other atoms, these have drawn together: Si–Si from 3.08 to 2.57 Å and Si–Si from 3.08 to 2.54 Å. Of the host's other atoms, these have drawn apart: Si–C from 1.88 to 3.17 Å.", "atoms_as_element_x_y_z_spin": ["Pt 0.00 0.00 0.00 0.00", "C -2.00 0.22 -0.16 0.03", "C 2.00 0.31 -0.12 0.09", "Si 0.49 1.85 0.93 0.33", "Si -1.67 -1.44 0.65 0.00", "C 0.03 -2.30 -0.04 0.00", "Si 1.72 -1.42 0.65 0.01", "Si -1.59 0.42 -1.94 0.00", "Si 1.66 0.44 -1.94 0.01"]}, "spin_on_all_atoms_by_element": {"HSE06": {"C": 0.39, "Pt": 0.0, "Si": 0.61}, "DD-PBE0": {"C": 0.39, "Pt": 0.0, "Si": 0.61}, "r²SCAN": {"C": 0.39, "Pt": 0.0, "Si": 0.61}, "PBEsol": {"C": 0.41, "Pt": 0.01, "Si": 0.59}, "PBEsol on the mesh": {"C": 0.42, "Pt": 0.01, "Si": 0.57}}, "isotopes": {"¹⁹⁵Pt": {"I": "1/2", "γ/2π_MHz/T": 9.292, "natural_abundance_percent": 33.832, "tests_on_radicals": {"with pure d spin": {"all_electron_a_in_HSE06_MHz": -1336, "VASP's_error_percent": {"HSE06": -17, "r²SCAN": -28, "PBEsol": 11}}, "VASP's_error_in_b_in_HSE06_percent": 4}}, "²⁹Si": {"I": "1/2", "γ/2π_MHz/T": -8.465, "natural_abundance_percent": 4.6832, "tests_on_radicals": {"with s-like spin": {"all_electron_a_in_HSE06_MHz": -416, "VASP's_error_percent": {"HSE06": 1, "r²SCAN": -5, "PBEsol": 2}}, "with pure p spin": {"all_electron_a_in_HSE06_MHz": -145, "VASP's_error_percent": {"HSE06": 3, "r²SCAN": -15, "PBEsol": 8}}, "VASP's_error_in_b_in_HSE06_percent": -1}}, "¹³C": {"I": "1/2", "γ/2π_MHz/T": 10.708, "natural_abundance_percent": 1.07, "tests_on_radicals": {"with s-like spin": {"all_electron_a_in_HSE06_MHz": 288, "VASP's_error_percent": {"HSE06": 1, "r²SCAN": 9, "PBEsol": 5}}, "with pure p spin": {"all_electron_a_in_HSE06_MHz": 83.2, "VASP's_error_percent": {"HSE06": 5, "r²SCAN": 40, "PBEsol": 19}}, "VASP's_error_in_b_in_HSE06_percent": 3}}}, "about_the_shells": "No symmetry was imposed on the runs. The approximate point group has those of the crystal's operations that keep the nearby atoms within 0.07 Å (0.2 Å in a flexible network, if its bonds match), and the main spins and their couplings within 15%, in HSE06 or on a mesh if one was run. Spins and tensors are averaged over it, since the supercell and its k-point often have less symmetry than the defect. Where they split like nuclei by more than that, the group found is too low. A shell is the nuclei of one element that lie about as far from the defect's middle and whose principal values match within about 5% of the largest, by symmetry or by chance. Its values are their mean, and its place, neighbours and axis are those of one of them. Only the defect's own atoms, those with the most spin and the most strongly coupled are given, and none that lies nearly as close to the defect's image in the next cell. The values are for one frozen structure, whose spin can be gathered on fewer atoms than ESR finds. A real centre that hops or tunnels between like distortions shows their average, and one on another of the host's sites may differ.", "approximate_point_group": "C1", "shells": [{"nucleus": "¹⁹⁵Pt", "count": 1, "role": "the defect's own", "place_Å": "0.00 0.00 0.00", "from_the_nearest_atom_with_the_most_spin_Å": 2.13, "neighbours": "3 C at 2.01 to 2.30 Å and 5 Si at 2.13 to 2.60 Å", "spin_on_each_atom": {"HSE06": 0.001, "DD-PBE0": 0.003, "r²SCAN": 0.002, "PBEsol": 0.006, "PBEsol on the mesh": 0.007}, "spin_in_its_sphere_in_HSE06": {"p": 0.002, "d": -0.002}, "isotropic_a_MHz": {"PBEsol": -39.9, "PBEsol on the mesh": -64.4}, "core's_part_of_a_in_HSE06_MHz": 5.47, "axial_b_MHz": {"HSE06": 19.0, "DD-PBE0": 19.4, "r²SCAN": 17.6, "PBEsol": 20.3, "PBEsol on the mesh": 20.2}, "principal_values_in_HSE06_MHz": [-46.2, -41.3, 13.4], "axis_of_b_in_HSE06": "0.90 0.11 0.43"}, {"nucleus": "²⁹Si", "count": 1, "role": "the one with the most spin in HSE06", "place_Å": "0.49 1.85 0.93", "neighbours": "2 C at 1.81 to 1.85 Å, 1 Pt at 2.13 Å and 2 Si at 2.54 to 2.57 Å", "spin_on_each_atom": {"HSE06": 0.333, "DD-PBE0": 0.318, "r²SCAN": 0.329, "PBEsol": 0.274, "PBEsol on the mesh": 0.266}, "spin_in_its_sphere_in_HSE06": {"s": 0.038, "p": 0.125, "d": 0.015}, "isotropic_a_MHz": {"HSE06": -333, "DD-PBE0": -315, "r²SCAN": -335, "PBEsol": -279, "PBEsol on the mesh": -263}, "axial_b_MHz": {"HSE06": -43.1, "DD-PBE0": -41.1, "r²SCAN": -42.1, "PBEsol": -35.3, "PBEsol on the mesh": -34.3}, "principal_values_in_HSE06_MHz": [-419, -290, -289], "axis_of_b_in_HSE06": "0.97 0.18 0.15"}, {"nucleus": "¹³C", "count": 1, "place_Å": "2.00 0.31 -0.12", "from_the_nearest_atom_with_the_most_spin_Å": 2.39, "neighbours": "3 Si at 1.79 to 1.91 Å and 1 Pt at 2.02 Å", "spin_on_each_atom": {"HSE06": 0.086, "DD-PBE0": 0.086, "r²SCAN": 0.086, "PBEsol": 0.083, "PBEsol on the mesh": 0.09}, "spin_in_its_sphere_in_HSE06": {"s": 0.005, "p": 0.045}, "isotropic_a_MHz": {"HSE06": 27.7, "DD-PBE0": 25.4, "r²SCAN": 33.2, "PBEsol": 20.9, "PBEsol on the mesh": 18.7}, "core's_part_of_a_in_HSE06_MHz": -9.18, "axial_b_MHz": {"HSE06": 8.52, "DD-PBE0": 8.49, "r²SCAN": 8.87, "PBEsol": 8.01, "PBEsol on the mesh": 8.83}, "principal_values_in_HSE06_MHz": [44.8, 19.5, 18.9], "axis_of_b_in_HSE06": "-0.40 0.77 0.50"}, {"nucleus": "²⁹Si", "count": 1, "place_Å": "3.19 1.40 0.65", "from_the_nearest_atom_with_the_most_spin_Å": 2.75, "neighbours": "4 C at 1.79 to 1.90 Å", "spin_on_each_atom": {"HSE06": 0.044, "DD-PBE0": 0.043, "r²SCAN": 0.041, "PBEsol": 0.041, "PBEsol on the mesh": 0.038}, "spin_in_its_sphere_in_HSE06": {"s": 0.004, "d": 0.01}, "isotropic_a_MHz": {"PBEsol": -47.7, "PBEsol on the mesh": -31.3}, "axial_b_MHz": {"HSE06": -0.69, "DD-PBE0": -0.74, "r²SCAN": -0.51, "PBEsol": -0.96, "PBEsol on the mesh": -0.94}, "principal_values_in_HSE06_MHz": [-41.5, -39.6, -39.2], "axis_of_b_in_HSE06": "-0.61 0.50 0.62"}, {"nucleus": "¹³C", "count": 1, "place_Å": "0.07 3.33 -0.02", "from_the_nearest_atom_with_the_most_spin_Å": 1.81, "neighbours": "4 Si at 1.81 to 1.89 Å", "spin_on_each_atom": {"HSE06": 0.045, "DD-PBE0": 0.044, "r²SCAN": 0.044, "PBEsol": 0.04, "PBEsol on the mesh": 0.041}, "spin_in_its_sphere_in_HSE06": {"s": 0.005, "p": 0.018}, "isotropic_a_MHz": {"HSE06": 31.1, "r²SCAN": 35.5, "PBEsol": 26.1, "PBEsol on the mesh": 20.7}, "core's_part_of_a_in_HSE06_MHz": -3.23, "axial_b_MHz": {"HSE06": 4.23, "DD-PBE0": 4.09, "r²SCAN": 4.33, "PBEsol": 3.57, "PBEsol on the mesh": 3.88}, "principal_values_in_HSE06_MHz": [39.6, 27.1, 26.7], "axis_of_b_in_HSE06": "0.72 -0.46 0.52"}, {"nucleus": "¹³C", "count": 1, "place_Å": "0.06 1.42 2.68", "from_the_nearest_atom_with_the_most_spin_Å": 1.85, "neighbours": "4 Si at 1.85 to 1.89 Å", "spin_on_each_atom": {"HSE06": 0.047, "DD-PBE0": 0.046, "r²SCAN": 0.045, "PBEsol": 0.043, "PBEsol on the mesh": 0.043}, "spin_in_its_sphere_in_HSE06": {"s": 0.004, "p": 0.017}, "isotropic_a_MHz": {"r²SCAN": 31.9, "PBEsol": 19.9, "PBEsol on the mesh": 27.5}, "core's_part_of_a_in_HSE06_MHz": -3.15, "axial_b_MHz": {"HSE06": 4.14, "DD-PBE0": 4.03, "r²SCAN": 4.18, "PBEsol": 3.6, "PBEsol on the mesh": 3.42}, "principal_values_in_HSE06_MHz": [35.3, 23.0, 22.7], "axis_of_b_in_HSE06": "0.71 0.31 -0.63"}, {"nucleus": "²⁹Si", "count": 1, "place_Å": "1.64 4.09 0.63", "from_the_nearest_atom_with_the_most_spin_Å": 2.54, "neighbours": "4 C at 1.87 to 1.90 Å and 1 Si at 2.54 Å", "spin_on_each_atom": {"HSE06": 0.044, "DD-PBE0": 0.043, "r²SCAN": 0.042, "PBEsol": 0.041, "PBEsol on the mesh": 0.039}, "spin_in_its_sphere_in_HSE06": {"s": 0.003, "d": 0.012}, "isotropic_a_MHz": {"PBEsol": -34.3, "PBEsol on the mesh": -23.4}, "axial_b_MHz": {"HSE06": -0.57, "DD-PBE0": -0.67, "r²SCAN": -0.33, "PBEsol": -0.93, "PBEsol on the mesh": -1.0}, "principal_values_in_HSE06_MHz": [-33.3, -31.8, -31.5], "axis_of_b_in_HSE06": "0.06 0.91 -0.40"}, {"nucleus": "²⁹Si", "count": 1, "caution": "Some of these results are doubtful; see the notes after them.", "place_Å": "-1.51 4.04 0.63", "from_the_nearest_atom_with_the_most_spin_Å": 2.98, "neighbours": "4 C at 1.84 to 1.89 Å", "spin_on_each_atom": {"HSE06": 0.014, "DD-PBE0": 0.015, "r²SCAN": 0.014, "PBEsol": 0.015, "PBEsol on the mesh": 0.013}, "spin_in_its_sphere_in_HSE06": {"s": 0.002, "p": 0.004, "d": 0.002}, "isotropic_a_MHz": {"HSE06": -21.1, "DD-PBE0": -21.4, "r²SCAN": -21.3, "PBEsol": -21.9, "PBEsol on the mesh": -11.6}, "axial_b_MHz": {"HSE06": -1.59, "DD-PBE0": -1.58, "r²SCAN": -1.69, "PBEsol": -1.45, "PBEsol on the mesh": -1.27}, "principal_values_in_HSE06_MHz": [-24.3, -19.6, -19.5], "axis_of_b_in_HSE06": "-0.59 0.12 0.80", "notes_on_the_results": {"caution": ["Between the one k-point and the mesh, PBEsol differs by over a third in this shell's largest hyperfine coupling, so every method is rough there."]}}], "agreement_between_methods": {"about": "Each is against HSE06. The overlap is 1 − Σ|s − s′|/Σ(|s| + |s′|) over all atoms, and is 1 where their spins are the same. The counts and the mean are over the shells above that have a principal value of 5 MHz or more in HSE06, and the mean is of the changes' sizes, in the principal value whose axis lies nearest to that of HSE06's largest.", "DD-PBE0": {"overlap_of_the_atoms'_spins": 0.98, "shells_with_the_same_sign_of_a": "8 of 8", "same_strongest_shell": true, "mean_change_in_the_largest_principal_value_percent": 5}, "r²SCAN": {"overlap_of_the_atoms'_spins": 0.98, "shells_with_the_same_sign_of_a": "8 of 8", "same_strongest_shell": true, "mean_change_in_the_largest_principal_value_percent": 8}, "PBEsol": {"overlap_of_the_atoms'_spins": 0.92, "shells_with_the_same_sign_of_a": "8 of 8", "same_strongest_shell": true, "mean_change_in_the_largest_principal_value_percent": 17}}, "host_crystal": {"space_group": "P6_3mc", "primitive_cell_Å": ["3.0779 0.0000 0.0000", "-1.5390 2.6655 0.0000", "0.0000 0.0000 10.0772"], "supercell_matrix": [[0, 4, 0], [2, -1, -1], [-5, -2, 0]], "nearest_image_Å": 12.3}, "run_times": ["a rough start in PBEsol or PBEsol+U, an HSE06 relaxation, and the couplings in HSE06 and then in the three other methods, and in PBEsol on a mesh, in VASP (161 atoms): 4,542 s on 16 vCPUs (AMD EPYC)."]}